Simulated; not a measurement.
{"formula": "SmCuGa3", "space_group": "I4mm", "property": "optical response and colour of a metal", "method": {"name": "r²SCAN", "program": "our DFT code", "known_error": "In our tests on 21 metals, its reflectance near 633 nm missed the measured one by 4 percentage points in the median, but by 19 to 28 in copper, TiN and AuAl₂, and in an earlier test by 38 in VN."}, "notes": ["The spectrum is that of independent particles, without local fields or spin–orbit coupling. The free electrons' damping isn't calculated, but taken as 0.1 eV. The transitions between bands are smeared by 0.1 eV, and their lifetimes, which would smooth peaks and dips, are left out.", "A reflectance is a flat surface's at normal incidence, and the colour is that of its mirror reflection in daylight. They and ε are means over polarisations. The film is free-standing and has that mean ε, and the sunlight is AM1.5G. The sphere is far smaller than the wavelength, and a value for a range is a mean over photon energy. The dip is the lowest clear local minimum from 390 to 750 nm, and its place is only rough.", "r²SCAN puts the filled d bands of Cu too high, so any transitions from them begin too low, in a true metal by some tenths of an eV. The 4f electrons of Sm are held in the core, so every transition from or to them is missing.", "The lowest plasmon is taken as the first energy at which ε₁ rises through zero with an ε₂ under 2, or under 5 if that zero is sharp. The strongest peak of energy loss can lie far higher. Over 8 eV ε₁ often grazes zero, so the plasmon can be many eV wide, and another zero could have counted. Its energy hasn't been tested against measurement.", "The remaining notes are on the crystal's structure and ground state.", "Sm is calculated as trivalent, with its 4f electrons held in the core, so their moment and levels are left out. Its PAW file is pslibrary's, regenerated with an added f projector that was set by agreement with VASP."], "caution": "The crystal's structure or ground state is in some doubt; see the notes after the results.", "values": {"unscreened_plasma_energy_of_free_electrons_eV": 4.91, "least_unscreened_plasma_energy_over_polarisations_eV": 4.07, "polarisation_of_plasmon_and_onset": "across c", "lowest_plasmon_eV": 14.16, "interband_onset_eV": null, "reflectance_percent": {"450 nm": 58, "550 nm": 61, "633 nm": 59, "650 nm": 57}, "permittivity_at_633_nm": {"ε1": 4.8, "ε2": 32}, "dip_in_reflectance": {"wavelength_nm": 690, "reflectance_percent": 54}, "interband_ε2": {"0.5 eV": 26, "0.75 eV": 46, "1 eV": 36, "1.25 eV": 39, "1.5 eV": 29, "2 eV": 33, "3 eV": 18, "5 eV": 8.3}, "colour_CIELAB": {"L*": 82, "a*": -1, "b*": 2, "C*": 3}, "sunlight_absorbed_by_an_opaque_piece_percent": 39, "daylight_through_a_10_nm_film_percent": 16, "width_of_hyperbolic_range_eV": 0.0, "absorption_of_a_small_sphere_in_water_um2_per_um3": {"400 to 700 nm": 12, "700 to 1350 nm": 4.5}, "mean_interband_ε2_from_800_to_2500_nm": 38}, "structure": {"cell": {"a": 4.15, "c": 10.444}, "sites": [["Sm", "2a", 0, 0, 0], ["Cu", "2a", 0, 0, 0.3665], ["Ga", "2a", 0, 0, 0.5917], ["Ga", "4b", 0, 0.5, 0.2474]], "relaxed_in": "r²SCAN", "starting_structure": "a measured one from the Crystallography Open Database"}, "ground_state": {"method": "r²SCAN", "program": "our DFT code", "energy_above_hull_meV_per_atom": 0, "magnetic_order_without_4f_moments": "none"}, "notes_on_the_results": {"notes": ["The free electrons' plasma energy is 4.91 eV (5.3 across c and 4.1 along c). The plasmon is given for light polarised across c, where the crystal conducts best. That polarisation's ε₁ first rises through zero at 0.92 eV, but with an ε₂ of 38 that is too damped to count as a plasmon. The lowest zero that is sharp, or has little loss, is the plasmon at 14.16 eV.", "Up to 8 eV, the mean ε₂ of the transitions between bands has local peaks of 46 at 0.8 eV and 32 at 2.0 eV. For light polarised across c, the ε₂ of the transitions between bands is already over 1 at 0.3 eV, the lowest energy that is looked at, so no onset is given. A clear window, in which it stays under 1 just above the plasmon, is looked for only where the plasmon lies under 5 eV.", "At 633 nm, depending on the polarisation, it reflects 61% across c and 55% along c, a contrast of 6 points.", "The absorption of a small sphere of it in water has no strong, clear peak between 0.5 and 5 eV, but rises to 63 μm² per μm³ by 5 eV. The sphere's plasmon needs ε₁ near −3.5 and a small ε₂.", "From 2.03 eV to 2.79 eV, ε₁ is negative for one polarisation and positive for another, and that is the widest of several such stretches. But to count as hyperbolic it has to be larger in size than ε₂ in both, and no such range is 0.05 eV wide. Within that stretch it comes nearest at 2.28 eV, where ε is −8.4 + 28i across c and 1.6 + 20i along c.", "The remaining notes are on the crystal's structure and ground state.", "Learned potentials relaxed some other structures of this formula and put them higher, and DFT didn't calculate them, so one may still be lower."]}, "run_times": {"this_property": ["Our DFT code, r²SCAN single point with independent-particle optics (5 atoms, 864 k-points, 32 empty bands): 8.1 min on 4 vCPUs (AMD EPYC)."]}}